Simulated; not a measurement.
{"formula": "Ag(BF4)Cl", "space_group": "P4/nmm", "property": "relaxed structure and formation energy", "method": {"name": "r²SCAN", "program": "dft", "known_error": "On oxides and halides in our tests, it missed measured formation enthalpies by 0.07 eV per atom and volumes by 1% on average. Its competing phases and elements may have used any of our builds. Put on one zero, their energies agreed within 0.13 meV per atom in nine of ten, but about one magnetic run in fifty ended in another state."}, "notes": ["A learned potential took the relaxation's first steps, and DFT finished it. No distortion of lower symmetry was looked for, except any that an order of spins or orbitals brings, so the crystal may be unstable against one.", "The hull is built from a list of measured and predicted phases of these elements, in the same method. Most of those were relaxed by a learned potential and then loosely by DFT, which in a few left the potential's cell as it was.", "In our tests the cohesive energies of 22 transition metals missed by 0.4 eV per atom on average, and a compound carries its elements' errors in proportion.", "The formation energy is relative to fcc Ag, α-rhombohedral B, Cl₂ molecules and F₂ molecules.", "Our list of phases has no other structure of this formula, so none was compared.", "Its gap is called direct or indirect in the zone of the magnetic cell, which is twice as large as the crystal's primitive cell and folds its bands.", "r²SCAN can choose the wrong magnetic order, or give one to a crystal that really has none."], "caution": "Some of these results are doubtful; see the notes after them.", "structure": {"origin_choice": 2, "cell": {"a": 6.892, "c": 4.738}, "sites": [["Ag", "2c", 0.25, 0.25, 0.1562], ["B", "2a", 0.75, 0.25, 0], ["Cl", "2c", 0.25, 0.25, 0.6578], ["F", "8i", 0.25, 0.5858, 0.1745]], "relaxed_in": "r²SCAN", "before_relaxation": {"source": "a calculated one, made by putting other elements into a structure from the Materials Project or the Crystallography Open Database and relaxing it with the learned potential PET-OMat", "space_group": "P4/nmm", "origin_choice": 2, "cell": {"a": 7.054, "c": 4.808}, "sites": [["Ag", "2c", 0.25, 0.25, 0.1478], ["B", "2a", 0.75, 0.25, 0], ["Cl", "2c", 0.25, 0.25, 0.6502], ["F", "8i", 0.25, 0.5873, 0.1735]]}}, "values": {"formation_energy_eV_per_atom": -2.126, "energy_above_hull_meV_per_atom": 49, "cohesive_energy_eV_per_atom": 4.11, "band_gap_eV": 0.19, "gap_is_direct": false, "least_direct_gap_eV": 0.32, "density_g_per_cm3": 3.4, "volume_Å3_per_atom": 16.07, "magnetic_order": "antiferromagnetic", "kind_of_order_is_decided_in_this_method": true, "net_moment_μB_per_formula_unit": 0.0, "dimensions_of_bonding": 3, "is_polar": false, "nearest_neighbours_Å": {"B–F": 1.4, "Ag–F": 2.32, "Ag–Cl": 2.36}, "neighbours": {"Ag": "4 F at 2.32 Å and 2 Cl at 2.36 and 2.38 Å [AgF₄Cl₂ octahedron]", "B": "4 F at 1.40 Å", "Cl": "2 Ag at 2.36 and 2.38 Å (180° apart)", "F": "1 B at 1.40 Å and 1 Ag at 2.32 Å (B–F–Ag 142°)"}, "lowest_mixture_of_other_formulas": [{"formula": "AgBF4", "space_group": "Pnma", "share_of_atoms": 0.857, "formation_energy_eV_per_atom": -2.519, "structure_is_from": "the Materials Project"}, {"formula": "Cl2", "space_group": "Cmce", "share_of_atoms": 0.143, "formation_energy_eV_per_atom": -0.108, "structure_is_from": "the Materials Project"}], "energy_above_that_mixture_meV_per_atom": 49}, "notes_on_the_results": {"notes": ["Through its 2 Cl and 4 F, Ag shares corners with 2 Ag (Ag–Cl–Ag 180°) and 4 B. Through its 4 F, B shares corners with 4 Ag.", "In r²SCAN, a gap as narrow as this crystal's is often half the real one, or less."]}, "run_times": {"relaxation_and_ground_state": ["r²SCAN single point, 8 runs (14 atoms): from 11 s (48 k-points, spin-polarised) to 32 s (175 k-points, spin-polarised, light settings) on 4 vCPUs (Intel Xeon), summing to 2.6 min.", "r²SCAN single point, 7 runs (28 atoms, spin-polarised): from 6 s (64 k-points, light settings) to 46 s (192 k-points) on 16 vCPUs, summing to 2.3 min.", "r²SCAN relaxation (14 atoms, 160 k-points, 5 steps): 17 s on 16 vCPUs (Intel Xeon).", "r²SCAN single point with band energies, 2 runs (28 atoms, 192 k-points, spin-polarised): 31 s (bands at 52 k-points) and 85 s (bands at 28 k-points) on 16 vCPUs (Intel Xeon).", "Together these used 82 vCPU-minutes."]}}